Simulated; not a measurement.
{"formula": "W2MoTe4Se2", "space_group": "P-6m2", "property": "electric field gradients and quadrupole couplings", "method": {"name": "r²SCAN+rVV10", "program": "dft", "known_error": "In our tests on 74 crystals, 83 quadrupole couplings of various elements lay typically 10% from the measured ones, and within 25% four times in five, though small ones can be far off."}, "notes": ["The gradients are for atoms at rest. Vzz is the tensor's principal value of largest size. A coupling is the size of eQVzz/h, for the isotope's tabulated quadrupole moment Q (Stone, IAEA, INDC(NDS)-0833, 2021). A site's number counts its element's sites in the structure's order.", "Spin–orbit coupling is left out, which can move the gradients at and beside W and Te. In our tests it moved some heavy elements' by next to nothing, and Bi's in Bi₂Se₃ by over half.", "We haven't compared a gradient at W with measurement, so the known error doesn't cover it.", "The remaining notes are on the crystal's structure and ground state.", "With spin–orbit coupling a gap in r²SCAN+rVV10 is usually too narrow, so it needn't be nearer the real one than the gap without."], "caution": "The crystal's structure or ground state is in some doubt; see the notes after the results.", "structure": {"cell": {"a": 3.457, "c": 21.459}, "sites": [["W", "2g", 0, 0, 0.3161], ["Mo", "1c", "1/3", "2/3", 0], ["Te", "2h", "1/3", "2/3", 0.2307], ["Te", "2h", "1/3", "2/3", 0.4015], ["Se", "2g", 0, 0, 0.075]], "relaxed_in": "r²SCAN+rVV10", "starting_structure": "a calculated one from the Alexandria database"}, "values": {"sites": {"W": {"Vzz_1e21_V_per_m2": -16.3, "asymmetry": 0.0}, "Mo": {"Vzz_1e21_V_per_m2": -9.01, "asymmetry": 0.0, "Vzz_axis": "along c", "isotope": "95Mo", "quadrupole_coupling_size_MHz": 4.79, "highest_NQR_line_MHz": 1.44}, "Te1": {"Vzz_1e21_V_per_m2": -15.7, "asymmetry": 0.0}, "Te2": {"Vzz_1e21_V_per_m2": -16.4, "asymmetry": 0.0}, "Se": {"Vzz_1e21_V_per_m2": -11.3, "asymmetry": 0.0}}}, "ground_state": {"method": "r²SCAN+rVV10", "program": "dft", "energy_above_hull_meV_per_atom": 76, "magnetic_order": "none"}, "notes_on_the_results": {"notes": ["By Löwdin's projections, Mo's d orbitals hold 5.18 electrons, and dxy + dx²−y² − (dxz + dyz)/2 − dz² is −0.05, with z along the axis of Vzz. These counts move charge from anions to cations, so they compare only between sites with like neighbours, and to about 0.03 electron. A positive imbalance makes Vzz more positive, but uneven p orbitals, which aren't counted, often outweigh it.", "The remaining notes are on the crystal's structure and ground state.", "Another structure of this formula, one from the Materials Project in space group P3m1, lies 24 meV per atom below the crystal.", "In r²SCAN+rVV10, a gap as narrow as this crystal's is often half the real one, or less."]}, "run_times": {"this_property": ["r²SCAN+rVV10 single point with electric field gradients (9 atoms, 242 k-points): 31 s on 4 vCPUs (Intel Xeon).", "r²SCAN+rVV10 single point (9 atoms, 242 k-points): 40 s on 4 vCPUs (Intel Xeon).", "Together these used 4.7 vCPU-minutes."]}}